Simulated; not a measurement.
{"formula": "CaGaGe", "space_group": "P6_3/mmc", "property": "surface energy and work function", "of": {"face": "(1 0 -1 0)", "termination": "half a plane of Ca, with GaGe at 1.21 Å beneath it as cut"}, "method": {"name": "r²SCAN on a slab", "program": "dft", "known_error": "In our r²SCAN tests, work functions were 0.2 eV too low on average and up to 0.7 (37 faces of 16 crystals), and five elements' mean surface energies within 21% of measurement; compounds' are untested."}, "notes": ["The surface stress is rough: in our test on one face of a metal, it went from 0.8 to 1.9 N/m with the mesh and the thickness.", "The cut leaves half of one plane on each side, and a face that ends in a whole plane can have very different values.", "The cut breaks 13.6 Ca–Ge (3.10 to 3.43 Å), 10.9 Ca–Ga (2.96 Å) and 5.5 Ga–Ge (2.52 Å) bonds per nm², besides 8.2 Ca–Ga (3.59 Å) contacts, for the two new faces together.", "The slab is bare and stoichiometric. A learned potential (PET-OMat) chose its cut and starting positions, from which r²SCAN relaxed it, with its middle held. A reconstruction may have been missed, and no other thickness was tried."], "caution": "The crystal's structure or ground state is in some doubt; see the notes after the results.", "values": {"surface_energy_J_per_m2": 1.01, "work_function_eV": 3.16, "tensile_surface_stress_averaged_over_directions_N_per_m": 1.4, "outer_atoms_move_out_from_slab_middle_A": {"Ca": -0.26}}, "structure": {"cell": {"a": 4.186, "c": 17.503}, "sites": [["Ca", "2a", 0, 0, 0], ["Ca", "2b", 0, 0, 0.25], ["Ga", "4f", "1/3", "2/3", 0.152], ["Ge", "4f", "1/3", "2/3", 0.6113]], "relaxed_in": "r²SCAN", "starting_structure": "a measured one from the Crystallography Open Database", "slab": {"atoms": 36, "thickness_A": 10.9, "surface_cell": {"a": 4.19, "b": 17.5, "gamma": 90.0}}}, "ground_state": {"method": "r²SCAN", "program": "dft", "energy_above_hull_meV_per_atom": 0, "magnetic_order": "none"}, "notes_on_the_results": {"notes": ["Another cut of this face gives 1.02 J/m².", "The remaining notes are on the crystal's structure and ground state.", "Learned potentials relaxed some other structures of this formula and put them higher, and DFT didn't calculate them, so one may still be lower."]}, "run_times": {"this_property": ["The learned potential PET-OMat, first guess at the structure, which DFT may not use (12 atoms): 7 s on 4 vCPUs (AMD EPYC).", "The learned potential PET-OMat, screening and relaxations of candidate slabs, 3 runs (at most 112 atoms): from 31 s (1 face) to 5.2 min (14 faces) on 16 vCPUs (AMD EPYC), summing to 6.5 min.", "r²SCAN relaxation in a fixed cell, 5 runs (cell with vacuum): from 15 s (12 atoms, 81 k-points, 5 steps) to 1.9 min (48 atoms, 18 k-points, 6 steps) on 16 vCPUs (AMD EPYC), summing to 5.0 min.", "r²SCAN single point, 7 runs: from 39 s (24 atoms, 416 k-points) to 1.9 min (36 atoms, 52 k-points, cell with vacuum) on 16 vCPUs (AMD EPYC), summing to 7.3 min.", "r²SCAN single point, 2 runs (12 atoms): 28 s (676 k-points) and 40 s (169 k-points, cell with vacuum) on 4 vCPUs (AMD EPYC).", "r²SCAN single point with band energies (24 atoms, 104 k-points, bands at 26 k-points, cell with vacuum): 59 s on 16 vCPUs (AMD EPYC).", "Together these used 5.4 vCPU-hours.", "These runs were for 5 cuts of its faces together."]}}